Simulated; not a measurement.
{"material": "amorphous Y₀.₇Si₀.₃O₁.₆₅ on monolayer MoS₂", "family": "amorphous insulators on monolayer channels", "design": {"channel": "MoS2", "host": "Y", "guest": "Si", "share": 0.3, "nitrogen": 0}, "what": "one periodic stack of amorphous Y₀.₇Si₀.₃O₁.₆₅ and monolayer MoS₂, with two interfaces", "formula": "Mo12Y30H8O75S24Si13", "method": "A stack is periodic, with one perfect trigonal prismatic sheet of 12 formula units between the two faces of a film of the insulator. The film was melted and quenched alone by the learned potential PET-MAD, with every mass set to 25 u, and four hydrogens on each face, which extra anions balance (two H₂O in an oxide). Restraints kept it within 21 Å, the anions apart, and each hydrogen on an anion near its face. That potential, with D3's dispersion, laid the sheet on the film and set the stack's height. Then r²SCAN+rVV10 relaxed its atoms for up to about eight steps at Γ, and r²SCAN at one other k-point lined up the sheet and the film's middle by the potentials at their atoms. The insulator's edges are medians over 6 cells of the glass alone, which PET-MAD quenched and r²SCAN relaxed. They are from PBE0 with 1/ε∞ of exact exchange, in one snapshot of PET-MAD's zero-point and 300 K vibrations. The sheet is cut from the 2H crystal, as r²SCAN+rVV10 relaxes that. Its edges are the free sheet's in HSE06, each moved as spin–orbit coupling moves r²SCAN's. The code is our DFT code, but for the crystal, the spin–orbit shifts and the glass's ε∞, which are VASP's.", "check_against_measurements": {"summary": "This method failed its check, against 20 barriers for holes by photoemission on MoS₂ and WS₂ of one or more layers. A change of insulator was 1.31 eV off (root mean square), where 0.5 was allowed and predicting no change gives 1.28. The values were 1.0 eV off, and the worst, one each of TiO₂ and ZnO, 2.5 eV. Three changes of channel on silica were 0.95 eV off, against 0.57. Six conduction edges by internal photoemission were from 0.4 eV too low to 1.4 eV too high. These figures are from before hydrogen was tethered to the anions in the melt. The channel's gap, which the barrier for electrons subtracts, is unchecked, as are the density, the permittivity and the bonds.", "properties": {}}, "caveats": ["The barriers rest on the dipoles of the film's faces, which the potential and the assumed amount of hydrogen set, and the standard errors leave that out. The potential feels no long-range field, and nothing keeps a film unpolarised. So a stack's barriers are for the film's middle, between faces whose own can differ by 2 eV. An insulator that is grown on a sheet may meet it quite differently, and its screening of the sheet's gap isn't included.", "A stack has a gap if r²SCAN gives it over 0.3 eV at its one k-point. The others are averaged in, and the mean is unsound if they are the majority.", "By our own rule, a cell is partly crystallised if its cations' strongest Bragg peak is over half a perfect crystal's. Glassy ones have 0.15 to 0.4 of it, and some lie between.", "The hybrid's gaps of these glasses can miss those of real films by about 2 eV either way. Silica's is 9.9 eV against a measured 8.9 (Afanas'ev and Stesmans, 2000).", "The quick quench leaves defects in some films, such as molecules of water, or silicon with under four anions."], "this_stack": {"electron_barrier_ev": 2.544, "hole_barrier_ev": 1.919, "r2scan_gap_at_one_k_point_ev": 1.787}, "mean_of_all_stacks": {"electron_barrier_ev": 3.145, "hole_barrier_ev": 1.318, "percent_with_a_gap": 100.0}, "partly_crystallised": false, "strongest_bragg_peak_of_the_cations": 0.229, "closest_pair_across_without_hydrogen": {"atoms": "S–O", "angstrom": 2.86}, "hydrogens_on_no_anion": 0, "quench_ps": 14.7, "structure_from_learned_potential": {"lattice_angstrom": [[11.0, 0.0, 0.0], [-5.5, 9.526, 0.0], [0.0, 0.0, 25.275]], "sites_fractional": [["Mo", 0.167, 0.6812, 0.0667], ["S", 0.8338, 0.3493, 0.0068], ["S", 0.8323, 0.3467, 0.1293], ["Mo", 0.3325, 0.0128, 0.0664], ["S", 1.0, 0.6809, 0.006], ["S", 0.002, 0.6817, 0.1292], ["Mo", 0.1659, 0.1796, 0.0673], ["S", 0.8343, 0.8478, 0.0054], ["S", 0.8321, 0.8466, 0.128], ["Mo", 0.333, 0.5148, 0.0663], ["S", 0.0003, 0.1813, 0.0062], ["S", 0.998, 0.1794, 0.1288], ["Mo", 0.4993, 0.8477, 0.0658], ["S", 0.1648, 0.5132, 0.0054], ["S", 0.1677, 0.5159, 0.1285], ["Mo", 0.5004, 0.347, 0.0661], ["S", 0.1655, 0.0133, 0.0056], ["S", 0.1681, 0.0145, 0.1289], ["Mo", 0.666, 0.6814, 0.0663], ["S", 0.332, 0.3463, 0.0051], ["S", 0.3351, 0.3482, 0.1271], ["Mo", 0.8319, 0.0135, 0.0667], ["S", 0.4995, 0.6807, 0.0045], ["S", 0.4998, 0.682, 0.1276], ["Mo", 0.6666, 0.1803, 0.0665], ["S", 0.332, 0.847, 0.0047], ["S", 0.3339, 0.8478, 0.1277], ["Mo", 0.8344, 0.5151, 0.0681], ["S", 0.4997, 0.1799, 0.0049], ["S", 0.4995, 0.1793, 0.1273], ["Mo", 0.0005, 0.847, 0.0676], ["S", 0.6683, 0.5145, 0.0056], ["S", 0.6658, 0.5157, 0.1281], ["Mo", 0.9997, 0.3476, 0.0677], ["S", 0.6674, 0.0149, 0.0045], ["S", 0.6638, 0.0134, 0.1274], ["Y", 0.15, 0.152, 0.4657], ["Y", 0.0629, 0.4196, 0.3995], ["O", 0.3553, 0.0377, 0.6677], ["O", 0.7757, 0.4765, 0.7698], ["O", 0.1878, 0.4186, 0.7408], ["Si", 0.8894, 0.0987, 0.6304], ["O", 0.3062, 0.3807, 0.4545], ["O", 0.0582, 0.3662, 0.3207], ["Y", 0.653, 0.5646, 0.2614], ["Y", 0.2682, 0.4827, 0.5185], ["Y", 0.4366, 0.7738, 0.4213], ["O", 0.4383, 0.6907, 0.5012], ["Y", 0.6847, 0.1796, 0.3512], ["Y", 0.6887, 0.4409, 0.5673], ["O", 0.2768, 0.5955, 0.377], ["O", 0.6104, 0.509, 0.6388], ["Y", 0.9918, 0.2151, 0.7431], ["O", 0.9817, 0.2069, 0.4355], ["O", 0.8436, 0.0327, 0.6893], ["Si", 0.9483, 0.2219, 0.8592], ["O", 0.1012, 0.7142, 0.556], ["O", 0.8499, 0.2026, 0.8082], ["Y", 0.881, 0.1635, 0.5131], ["Y", 0.9999, 0.8711, 0.5532], ["O", 0.9547, 0.013, 0.777], ["O", 0.8553, 0.7977, 0.8488], ["O", 0.0606, 0.7631, 0.3614], ["O", 0.8046, 0.062, 0.342], ["O", 0.9277, 0.3012, 0.9078], ["O", 0.7529, 0.0626, 0.595], ["Si", 0.7607, 0.3743, 0.4675], ["O", 0.4983, 0.2443, 0.5797], ["Y", 0.2303, 0.2151, 0.5988], ["O", 0.4783, 0.605, 0.7243], ["Si", 0.9394, 0.3918, 0.6542], ["O", 0.0918, 0.5366, 0.8078], ["Y", 0.4579, 0.3493, 0.4003], ["O", 0.5054, 0.203, 0.3548], ["O", 0.1081, 0.3106, 0.8313], ["O", 0.7635, 0.2358, 0.2716], ["O", 0.616, 0.6161, 0.8056], ["O", 0.5069, 0.3414, 0.2354], ["Si", 0.9554, 0.9664, 0.8378], ["O", 0.5897, 0.7487, 0.618], ["O", 0.9287, 0.0696, 0.8764], ["O", 0.7355, 0.2554, 0.5113], ["O", 0.7807, 0.6921, 0.5752], ["O", 0.7997, 0.3655, 0.6216], ["Y", 0.2922, 0.5451, 0.671], ["O", 0.109, 0.2579, 0.5373], ["Si", 0.497, 0.6501, 0.7882], ["O", 0.0861, 0.5392, 0.6487], ["O", 0.6878, 0.9807, 0.474], ["O", 0.4471, 0.9512, 0.5779], ["Si", 0.187, 0.468, 0.8023], ["O", 0.0514, 0.77, 0.4674], ["Y", 0.2908, 0.4964, 0.303], ["O", 0.0484, 0.0557, 0.2664], ["O", 0.7941, 0.7866, 0.32], ["O", 0.7559, 0.9804, 0.2334], ["O", 0.3494, 0.5664, 0.8201], ["Y", 0.9559, 0.6182, 0.8176], ["Si", 0.3403, 0.1411, 0.7101], ["O", 0.8804, 0.5063, 0.8898], ["O", 0.1888, 0.3363, 0.235], ["O", 0.8282, 0.7252, 0.4182], ["Y", 0.6269, 0.5117, 0.729], ["O", 0.0402, 0.8194, 0.7629], ["O", 0.6358, 0.5278, 0.3528], ["Y", 0.9478, 0.1799, 0.27], ["O", 0.3266, 0.3347, 0.3313], ["Y", 0.6295, 0.8654, 0.3017], ["O", 0.1131, 0.9902, 0.8481], ["Si", 0.0015, 0.8058, 0.411], ["O", 0.2911, 0.0496, 0.7655], ["O", 0.0703, 0.8543, 0.6366], ["O", 0.8861, 0.3313, 0.7133], ["O", 0.233, 0.8354, 0.824], ["O", 0.6224, 0.7594, 0.3899], ["O", 0.3783, 0.9206, 0.4509], ["O", 0.1164, 0.5484, 0.4797], ["O", 0.3315, 0.1398, 0.4363], ["O", 0.5465, 0.8163, 0.7836], ["O", 0.9281, 0.9813, 0.5003], ["O", 0.2462, 0.9863, 0.2919], ["Y", 0.2808, 0.1878, 0.2678], ["O", 0.9889, 0.038, 0.6119], ["Y", 0.2362, 0.8139, 0.6271], ["Y", 0.3323, 0.9911, 0.3702], ["O", 0.8601, 0.6735, 0.2366], ["O", 0.4973, 0.2743, 0.7208], ["Y", 0.9832, 0.9165, 0.6971], ["O", 0.7615, 0.7442, 0.6847], ["O", 0.0456, 0.9696, 0.4053], ["O", 0.508, 0.6491, 0.2717], ["O", 0.539, 0.0931, 0.8211], ["O", 0.5983, 0.0548, 0.7132], ["O", 0.9877, 0.27, 0.6372], ["Y", 0.6129, 0.8571, 0.6973], ["O", 0.316, 0.4445, 0.6022], ["Y", 0.4122, 0.9095, 0.7697], ["Si", 0.7138, 0.6876, 0.3707], ["Si", 0.045, 0.6362, 0.5006], ["O", 0.6163, 0.3804, 0.4706], ["O", 0.8243, 0.3607, 0.4118], ["Y", 0.5768, 0.8665, 0.5446], ["Y", 0.4166, 0.0883, 0.5051], ["O", 0.2152, 0.0609, 0.5385], ["O", 0.2119, 0.1653, 0.6907], ["Si", 0.6863, 0.6757, 0.6266], ["Y", 0.5708, 0.1323, 0.6308], ["Y", 0.8352, 0.9705, 0.416], ["O", 0.8729, 0.5225, 0.5012], ["Y", 0.6994, 0.2496, 0.7674], ["O", 0.5072, 0.9396, 0.3495], ["O", 0.3699, 0.7743, 0.6868], ["Si", 0.1673, 0.9261, 0.8021], ["Y", 0.0115, 0.8464, 0.2835], ["H", 0.527, 0.3106, 0.2025], ["H", 0.7254, 0.2672, 0.2441], ["H", 0.2066, 0.3651, 0.1986], ["H", 0.7781, 0.9315, 0.207], ["H", 0.9103, 0.3823, 0.9011], ["H", 0.7578, 0.7392, 0.8348], ["H", 0.5094, 0.0932, 0.8568], ["H", 0.8149, 0.5068, 0.9148]]}, "structure_after_r2scan": {"lattice_angstrom": [[11.0, 0.0, 0.0], [-5.5, 9.526, 0.0], [0.0, 0.0, 25.275]], "sites_fractional": [["Mo", 0.1713, 0.6981, 0.0652], ["S", 0.8391, 0.3675, 0.0054], ["S", 0.8375, 0.3643, 0.1282], ["Mo", 0.3377, 0.0309, 0.065], ["S", 0.0041, 0.6982, 0.004], ["S", 0.0068, 0.6991, 0.1282], ["Mo", 0.1712, 0.1977, 0.0659], ["S", 0.8391, 0.8648, 0.0037], ["S", 0.8379, 0.864, 0.1269], ["Mo", 0.3383, 0.532, 0.0647], ["S", 0.0054, 0.1985, 0.0045], ["S", 0.0028, 0.1964, 0.1278], ["Mo", 0.5051, 0.8655, 0.0646], ["S", 0.1699, 0.5303, 0.0034], ["S", 0.1727, 0.5324, 0.1273], ["Mo", 0.5054, 0.3651, 0.0647], ["S", 0.1705, 0.0313, 0.0038], ["S", 0.1731, 0.0321, 0.1279], ["Mo", 0.6713, 0.6983, 0.0653], ["S", 0.3372, 0.3639, 0.0032], ["S", 0.3401, 0.3663, 0.126], ["Mo", 0.8375, 0.0311, 0.0653], ["S", 0.5053, 0.6984, 0.003], ["S", 0.5045, 0.6992, 0.1267], ["Mo", 0.6721, 0.1982, 0.065], ["S", 0.3373, 0.8644, 0.003], ["S", 0.3387, 0.8649, 0.1268], ["Mo", 0.8389, 0.533, 0.0669], ["S", 0.5051, 0.1978, 0.003], ["S", 0.5051, 0.1972, 0.126], ["Mo", 0.0055, 0.8647, 0.0661], ["S", 0.6734, 0.5323, 0.0037], ["S", 0.6699, 0.5316, 0.1276], ["Mo", 0.0048, 0.3648, 0.0662], ["S", 0.6727, 0.0324, 0.0027], ["S", 0.6703, 0.0315, 0.1265], ["Y", 0.1494, 0.1449, 0.4648], ["Y", 0.051, 0.411, 0.3995], ["O", 0.3562, 0.0208, 0.6792], ["O", 0.7788, 0.479, 0.7689], ["O", 0.1901, 0.4199, 0.7416], ["Si", 0.8908, 0.0957, 0.6308], ["O", 0.3168, 0.3719, 0.4585], ["O", 0.051, 0.3607, 0.3206], ["Y", 0.6487, 0.5582, 0.2615], ["Y", 0.2661, 0.4755, 0.5176], ["Y", 0.4326, 0.7657, 0.4219], ["O", 0.4325, 0.6866, 0.502], ["Y", 0.6779, 0.1678, 0.351], ["Y", 0.6837, 0.4352, 0.5696], ["O", 0.27, 0.5822, 0.3803], ["O", 0.6091, 0.508, 0.6398], ["Y", 0.9962, 0.2149, 0.7443], ["O", 0.9809, 0.2013, 0.4351], ["O", 0.8528, 0.0332, 0.6906], ["Si", 0.9488, 0.2219, 0.8599], ["O", 0.0931, 0.705, 0.5565], ["O", 0.8518, 0.2008, 0.8083], ["Y", 0.8829, 0.1552, 0.5141], ["Y", 0.0005, 0.868, 0.5534], ["O", 0.9637, 0.015, 0.7788], ["O", 0.853, 0.7967, 0.8496], ["O", 0.047, 0.7445, 0.3613], ["O", 0.7999, 0.0525, 0.3423], ["O", 0.9231, 0.2993, 0.9081], ["O", 0.7498, 0.0539, 0.5971], ["Si", 0.7526, 0.3585, 0.4704], ["O", 0.4896, 0.2392, 0.5836], ["Y", 0.2348, 0.2137, 0.5972], ["O", 0.4785, 0.6028, 0.7243], ["Si", 0.9411, 0.3902, 0.6538], ["O", 0.0941, 0.5406, 0.8083], ["Y", 0.4572, 0.3397, 0.4013], ["O", 0.4993, 0.1926, 0.3531], ["O", 0.1092, 0.314, 0.8328], ["O", 0.7564, 0.2204, 0.2708], ["O", 0.6186, 0.6221, 0.8051], ["O", 0.4988, 0.3359, 0.2363], ["Si", 0.957, 0.9651, 0.8397], ["O", 0.5906, 0.7464, 0.6172], ["O", 0.9314, 0.0707, 0.8776], ["O", 0.7318, 0.242, 0.5143], ["O", 0.782, 0.6874, 0.5754], ["O", 0.798, 0.3633, 0.6233], ["Y", 0.2952, 0.5422, 0.6703], ["O", 0.1088, 0.2516, 0.5361], ["Si", 0.4971, 0.6529, 0.7877], ["O", 0.0881, 0.5378, 0.6481], ["O", 0.6882, 0.9729, 0.4748], ["O", 0.4419, 0.9488, 0.5788], ["Si", 0.1886, 0.4707, 0.803], ["O", 0.0443, 0.7582, 0.4671], ["Y", 0.2858, 0.4869, 0.3058], ["O", 0.0463, 0.0471, 0.2682], ["O", 0.7883, 0.777, 0.3198], ["O", 0.7572, 0.9701, 0.233], ["O", 0.3512, 0.5673, 0.8209], ["Y", 0.9557, 0.6199, 0.8173], ["Si", 0.3415, 0.1415, 0.7125], ["O", 0.8699, 0.4985, 0.8877], ["O", 0.1899, 0.3263, 0.2376], ["O", 0.8206, 0.7177, 0.4186], ["Y", 0.6267, 0.511, 0.7295], ["O", 0.0489, 0.8231, 0.7644], ["O", 0.6303, 0.5191, 0.353], ["Y", 0.9451, 0.1703, 0.2718], ["O", 0.3172, 0.3233, 0.3357], ["Y", 0.6244, 0.8575, 0.301], ["O", 0.1102, 0.9808, 0.853], ["Si", 0.9936, 0.7935, 0.4108], ["O", 0.2863, 0.0696, 0.7708], ["O", 0.0758, 0.8566, 0.6366], ["O", 0.8944, 0.3332, 0.7137], ["O", 0.2504, 0.8489, 0.8227], ["O", 0.6163, 0.7519, 0.3892], ["O", 0.3817, 0.917, 0.4525], ["O", 0.1064, 0.5365, 0.4806], ["O", 0.3278, 0.1282, 0.4352], ["O", 0.5422, 0.8175, 0.7808], ["O", 0.9296, 0.9761, 0.4995], ["O", 0.2409, 0.9735, 0.2933], ["Y", 0.279, 0.1786, 0.2722], ["O", 0.9895, 0.0354, 0.6107], ["Y", 0.2329, 0.8046, 0.6267], ["Y", 0.3285, 0.9818, 0.3717], ["O", 0.8537, 0.6711, 0.2343], ["O", 0.5013, 0.2737, 0.7192], ["Y", 0.9898, 0.9174, 0.6978], ["O", 0.7658, 0.7456, 0.684], ["O", 0.042, 0.9583, 0.4041], ["O", 0.5017, 0.639, 0.2738], ["O", 0.5392, 0.0956, 0.8155], ["O", 0.6112, 0.0574, 0.7108], ["O", 0.9857, 0.2678, 0.6348], ["Y", 0.6192, 0.8571, 0.6964], ["O", 0.315, 0.442, 0.6007], ["Y", 0.4115, 0.9151, 0.761], ["Si", 0.7072, 0.6795, 0.3706], ["Si", 0.0359, 0.6252, 0.5015], ["O", 0.6046, 0.3575, 0.4738], ["O", 0.8121, 0.3447, 0.4137], ["Y", 0.571, 0.8633, 0.5448], ["Y", 0.4177, 0.0872, 0.5054], ["O", 0.2149, 0.056, 0.5374], ["O", 0.2171, 0.1643, 0.6876], ["Si", 0.688, 0.6747, 0.6265], ["Y", 0.5679, 0.1267, 0.6324], ["Y", 0.8322, 0.9625, 0.4164], ["O", 0.8634, 0.5108, 0.502], ["Y", 0.7062, 0.2522, 0.7663], ["O", 0.503, 0.9309, 0.3499], ["O", 0.3744, 0.7713, 0.6843], ["Si", 0.1738, 0.9321, 0.8048], ["Y", 0.007, 0.8374, 0.2842], ["H", 0.5236, 0.2982, 0.2064], ["H", 0.722, 0.251, 0.2418], ["H", 0.218, 0.3539, 0.2015], ["H", 0.7919, 0.9202, 0.2122], ["H", 0.9029, 0.3785, 0.9006], ["H", 0.755, 0.7391, 0.8354], ["H", 0.4975, 0.0866, 0.8496], ["H", 0.7985, 0.4945, 0.9107]]}, "definitions": "The barrier for holes is the channel's valence edge less the insulator's, and that for electrons is the insulator's conduction edge less the channel's. By our own rule, the glass's valence edge passes over one filled level for every 20 anions, which in oxides usually puts it 0.2 to 0.7 eV under the highest, and with nitrogen can put it further. Its conduction edge passes over up to as many empty levels that are spread over fewer than ten atoms.", "run_times": ["r²SCAN and HSE06 on the channel in our DFT code, 2 runs (3 to 12 atoms): 8 to 30 s each on 16 vCPUs (AMD EPYC, Intel Xeon).", "melt, quench and vibrations of the glass with PET-MAD, 6 runs (106 atoms): 1,943 to 2,225 s each on 4 vCPUs (AMD EPYC).", "r²SCAN relaxation of the glass in our DFT code, 6 runs (106 atoms): 108 to 1,017 s each on 16 vCPUs (AMD EPYC, Intel Xeon).", "levels of the glass in our DFT code, once with HSE06 and twice with dielectric-dependent PBE0, 6 runs (106 atoms): 289 to 596 s each on 16 vCPUs (AMD EPYC, Intel Xeon).", "melt and quench of the film with PET-MAD, 16 runs (126 atoms): 1,366 to 2,150 s each on 4 vCPUs (AMD EPYC).", "relaxation of the sheet on the film with PET-MAD and D3, 16 runs (162 atoms): 492 to 650 s each on 4 vCPUs (AMD EPYC).", "r²SCAN+rVV10 relaxation of the stack in our DFT code, 16 runs (162 atoms): 65 to 199 s each on 16 vCPUs (AMD EPYC, Intel Xeon)."]}